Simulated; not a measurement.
{"formula": "TbErAg2Se4", "space_group": "Cmm2", "property": "point defect", "of": {"defect": "Er vacancy"}, "method": {"name": "HSE06 supercell at one k-point, with the atoms held where r²SCAN left them after a search in PBEsol, and corrected for its size", "program": "VASP 6.6.1, with our DFT code for the band gap and the permittivities, and pydefect 0.10.1 for the correction", "known_error": "This sort of defect wasn't checked systematically, but donors' levels deeper than 0.1 eV were 0.3 eV from measured ones on average, and anion vacancies' 0.5 eV; it binds localised holes less deeply than our study in r²SCAN, by up to 2 eV in the widest gaps."}, "notes": ["Charges from +3 to −3 were calculated, in a supercell of 48 atoms whose images lie 9.6 Å apart. There, at one mean-value k-point, away from Γ, VASP relaxed 31 defect structures with PBEsol, and then, with r²SCAN, the best at each charge that the defect held. A relaxation stops, often at its first step in the second functional, once it is predicted to gain under 4 meV more in the first or 8 meV in the second, and that gain is counted. One that runs out of steps may have up to 50 meV left. The size correction (after Kumagai and Oba) uses a static permittivity of 17.3 to 17.9 by axis.", "At a charge of −1 or above, the vacancy's holes can bond the anions around it in many ways. So further starting structures brought those anions together, or moved one towards the empty site. The most promising new structures, if any, were also relaxed in r²SCAN, and count where it finds them clearly lower. A still lower one isn't ruled out.", "The remaining notes are on the crystal's structure and ground state.", "Tb and Er are calculated as trivalent, with their 4f electrons held in the core, so those moments and levels are left out. Their PAW files are pslibrary's, regenerated with an added f projector that was set by agreement with VASP.", "r²SCAN puts Cu's and Ag's filled d levels too high, so such a compound's gap is typically 0.6 to 1.1 eV too narrow, and can close."], "caution": "Some of these results are doubtful; see the notes after them.", "structure": {"cell": {"a": 9.553, "b": 9.552, "c": 4.262}, "sites": [["Ag", "4c", 0.25, 0.25, 0], ["Tb", "2a", 0, 0, 0.2108], ["Er", "2b", 0, 0.5, 0.7845], ["Se", "4d", 0.204, 0, 0.7191], ["Se", "4e", 0, 0.3005, 0.2757]], "relaxed_in": "r²SCAN", "starting_structure": "a calculated one from the Open Quantum Materials Database"}, "values": {"host_band_gap_eV": 1.82, "stable_charges": null, "transition_levels": [{"charges": "0/-1", "above_valence_band_eV": null, "below_conduction_band_eV": null}, {"charges": "-1/-3", "above_valence_band_eV": null, "below_conduction_band_eV": null}]}, "ground_state": {"method": "r²SCAN", "program": "our DFT code", "energy_above_hull_meV_per_atom": 0, "magnetic_order_without_4f_moments": "none"}, "notes_on_the_results": {"notes": ["VASP then ran HSE06 on two of the defect's structures and on the perfect cell, with the atoms held. Those are the states that were stable in r²SCAN or might become so, and the hybrid hasn't tested any other charge. The valence-band top is the perfect cell's highest level, moved by r²SCAN's step from its k-point to the true top, and the gap of 1.8 eV is HSE06's by our DFT code. The 4f electrons of Tb and Er are held in the core, so any band edge, level or trapping that they would bring is left out.", "As the Fermi level rises through the gap, the defect's charge seems to go from 0 to −1, then −3. (0/−1) isn't settled: at a charge of 0, a further hole may well be held like the one before it, but this method can't show by how much. (−1/−3) isn't settled: at a charge of −1, a further hole may well be held like the one before it, but this method can't show by how much. It isn't known whether the defect can turn positive.", "Counting from the valence-band top, the study from r²SCAN's energies, in the same gap, has (0/−1) not settled; (−1/−2) not settled; (−2/−3) at 0.16 eV. That study's energy at a charge of −2 isn't plain r²SCAN's, whose self-interaction tends to spread a carrier. The trapped hole's energy is taken from its orbital, as calculated in the same structure without that carrier. Not all of that study's levels are settled.", "At a charge of −3, its 6 nearest Se (at first 2.83 to 2.89 Å away) move by up to 0.2 Å outwards. At a charge of −2, with one unpaired electron and 67% of the atoms' spin on two Se, its 6 nearest Se (at first 2.83 to 2.89 Å away) move by up to 0.2 Å outwards."]}, "run_times": {"this_property": ["Our DFT code, r²SCAN single point (8 atoms, 48 k-points): 22 s on 4 vCPUs (Intel Xeon).", "Our DFT code, HSE06 single point with band energies (8 atoms, 105 k-points, bands at 3 k-points): 94 s on 16 vCPUs (AMD EPYC).", "Our DFT code, r²SCAN single point with band energies (8 atoms, 108 k-points, bands at 4 k-points): 29 s on 4 vCPUs (Intel Xeon).", "Our DFT code, r²SCAN DFPT Γ-point phonons, permittivity and Born charges with their ground state (8 atoms, 128 k-points, 1,024-point k-mesh for the field's response in a reduced basis): 8.3 min on 16 vCPUs (Intel Xeon).", "pydefect, finite-size charge corrections, 44 runs: 2 to 3 s each on 4 vCPUs (Intel Xeon), summing to 90 s.", "Its runs, timed or not, include those on the perfect crystal, and the semilocal search for the defect's structures."]}}